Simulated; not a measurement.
{"formula": "SrMg3In4", "space_group": "P4/mmm", "property": "electric field gradients and quadrupole couplings", "method": {"name": "r²SCAN", "program": "dft", "known_error": "In our tests on 74 crystals, 83 quadrupole couplings of various elements lay typically 10% from the measured ones, and within 25% four times in five, though small ones can be far off."}, "notes": ["The gradients are for atoms at rest. Vzz is the tensor's principal value of largest size. A coupling is the size of eQVzz/h, for the isotope's tabulated quadrupole moment Q (Stone, IAEA, INDC(NDS)-0833, 2021). A site's number counts its element's sites in the structure's order.", "Spin–orbit coupling is left out, which can move the gradients at and beside In. In our tests it moved some heavy elements' by next to nothing, and Bi's in Bi₂Se₃ by over half."], "caution": "Some of these results are doubtful; see the notes after them.", "structure": {"cell": {"a": 5.05, "c": 7.907}, "sites": [["Sr", "1a", 0, 0, 0], ["Mg", "1b", 0, 0, 0.5], ["Mg", "1c", 0.5, 0.5, 0], ["Mg", "1d", 0.5, 0.5, 0.5], ["In", "4i", 0, 0.5, 0.2771]], "relaxed_in": "r²SCAN", "starting_structure": "a calculated one from the Alexandria database"}, "values": {"sites": {"Sr": {"Vzz_1e21_V_per_m2": -0.66, "asymmetry": 0.0, "isotope": "87Sr", "quadrupole_coupling_size_MHz": 4.84, "highest_NQR_line_MHz": 0.807}, "Mg1": {"Vzz_1e21_V_per_m2": -0.35, "asymmetry": 0.0, "isotope": "25Mg", "quadrupole_coupling_size_MHz": 1.71, "highest_NQR_line_MHz": 0.512}, "Mg2": {"Vzz_1e21_V_per_m2": 0.41, "asymmetry": 0.0, "isotope": "25Mg", "quadrupole_coupling_size_MHz": 1.96, "highest_NQR_line_MHz": 0.588}, "Mg3": {"Vzz_1e21_V_per_m2": 0.53, "asymmetry": 0.0, "isotope": "25Mg", "quadrupole_coupling_size_MHz": 2.53, "highest_NQR_line_MHz": 0.759}, "In": {"Vzz_1e21_V_per_m2": 2.6, "asymmetry": 0.95, "Vzz_axis": "at right angles to c", "isotope": "115In", "quadrupole_coupling_size_MHz": 48.6, "highest_NQR_line_MHz": 7.48}}}, "ground_state": {"method": "r²SCAN", "program": "dft", "energy_above_hull_meV_per_atom": 88, "magnetic_order": "none"}, "notes_on_the_results": {"notes": ["By Löwdin's projections, In's p orbital along the axis of Vzz holds 0.82 electrons, and the two across it 0.85 each on average. These counts move charge from anions to cations, so they compare only between sites with like neighbours, and to about 0.03 electron. In our tests an imbalance of under 0.2 electron followed the gradient poorly.", "At Sr, Mg1, Mg2 and Mg3, a coarser mesh of k-points may change the gradient by up to a quarter, or by 0.04 × 10²¹ V/m² where it is small.", "Where the asymmetry is near 1, Vzz's sign and axis say little.", "The remaining notes are on the crystal's structure and ground state.", "The crystal's relaxation began in space group Pmma with 16 atoms in the primitive cell, and ended within 0.03 Å of the higher symmetry of space group P4/mmm."]}, "run_times": {"this_property": ["r²SCAN single point with electric field gradients (8 atoms, 2,016 k-points): 8 s on 16 vCPUs (AMD EPYC).", "r²SCAN single point with electric field gradients (8 atoms, 968 k-points): 27 s on 4 vCPUs (Intel Xeon).", "r²SCAN single point (8 atoms, 490 k-points): 23 s on 4 vCPUs (Intel Xeon).", "Together these used 5.5 vCPU-minutes."]}}